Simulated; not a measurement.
{"formula": "Zr3GeC2", "space_group": "P6_3/mmc", "property": "orbital make-up of the electronic states", "method": {"name": "r²SCAN, with Löwdin's projections of the states", "program": "our DFT code", "known_error": "In our tests on 61 crystals, our DFT code and VASP agreed within 0.05 eV on a centre and 1 point on a share nine times in ten, but another choice of orbitals often changes a share by 10 to 60% of itself, and typically moves a centre by 0.1 eV, or by 0.3 for an early metal's d and 0.7 for a metal's p."}, "notes": ["Our DFT code projects the states on free atoms' orbitals, made orthogonal by Löwdin's method, and our own script averages over energy, so counts and shares are approximate.", "A shell's centre is the mean energy of the middle 80% of its filled states, over all its element's atoms, and its marks are the means around their 10% and 90% points. Its count includes its share of the bonds, so a formally empty shell has one too.", "Energies are from the Fermi level, and states are counted down to −17 eV. A shell may have gaps between its marks, so its centre is a mean and needn't be a level. Weight in a distant band can pull a mark far out, and the centre too.", "Densities of states are of both spins, and are converged to about 5%, except beside narrow peaks and in dips. Those at the Fermi level are averaged over about 0.1 eV, so beside a steep edge they take in its tail.", "The rest of the states lies in shells that aren't named, such as most elements' outer s, or in no orbital, as between the atoms. Most metals' empty p shells aren't projected on, so their neighbours' counts and shares take in part of that weight."], "structure": {"cell": {"a": 3.356, "c": 18.98}, "sites": [["Zr", "2a", 0, 0, 0], ["Zr", "4f", "1/3", "2/3", 0.1368], ["Ge", "2b", 0, 0, 0.25], ["C", "4f", "1/3", "2/3", 0.5739]], "relaxed_in": "r²SCAN", "starting_structure": "a calculated one from the Alexandria database"}, "values": {"filled_shells": {"Zr 4d": {"electrons_per_atom": 2.9, "centre_eV": null, "lower_mark_eV": null, "upper_mark_eV": -1.0}, "Ge 4s": {"electrons_per_atom": 1.5, "centre_eV": -8.67, "lower_mark_eV": -10.0, "upper_mark_eV": -5.5}, "Ge 4p": {"electrons_per_atom": 2.8, "centre_eV": -2.71, "lower_mark_eV": -5.5, "upper_mark_eV": -1.2}, "C 2p": {"electrons_per_atom": 3.3, "centre_eV": -3.21, "lower_mark_eV": -4.7, "upper_mark_eV": -2.1}}, "states_at_the_fermi_level_per_eV_per_atom": 0.26, "mean_states_per_eV_per_atom_in_ranges_from_the_fermi_level": {"−1.5 to 0 eV": 0.21, "−0.3 to 0 eV": 0.24, "0 to 0.3 eV": 0.31, "0 to 1.5 eV": 0.4}, "shares_at_the_fermi_level_percent": {"Zr 4d": 73, "Ge 4p": 14, "C 2p": 8, "Ge 4s": 1, "the rest": 4}, "states_at_the_fermi_level_per_eV_per_atom_of_its_element": {"Zr 4d": 0.39, "Ge 4s": 0.014, "Ge 4p": 0.22, "C 2p": 0.064}}, "ground_state": {"method": "r²SCAN", "program": "our DFT code", "energy_above_hull_meV_per_atom": 0, "magnetic_order": "none"}, "notes_on_the_results": {"notes": ["Part of Zr 4d lies far down, among the s bands, which pull its lower mark down to −8.6 eV, and can pull its centre too, which comes out at −3.21 eV, so neither is given as a value.", "Within 1.5 eV of the Fermi level the density of states, per eV and atom and averaged over about 0.1 eV, is highest (0.55) at +1.40 eV. Within 1.5 eV of the Fermi level it is lowest (0.15) at −0.70 eV."]}, "run_times": {"this_property": ["Our DFT code, r²SCAN single point with density of states (12 atoms, 432 k-points, 2,116-point k-mesh for the density of states): 16 s on 16 vCPUs (AMD EPYC)."]}}